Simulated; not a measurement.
{"formula": "Ti4Mo2Ge3C3", "space_group": "C2/c", "property": "plasma frequency and Fermi velocity", "method": {"name": "r²SCAN", "program": "The DFT code and BoltzTraP2 26.3.1", "known_error": "In our tests on 28 metals, its plasma frequencies missed the measured ones by 13% in the median and were mostly too high, most of all in the magnets Fe and FeSn, at 1.7 and 2.6 times the measured."}, "notes": ["BoltzTraP2 interpolated the bands from 3877 irreducible k-points. The sums over the Fermi surface are at 300 K, without spin–orbit coupling. The plasma frequency is Drude's, unscreened. All electrons are taken to have one mean free path λ, which isn't calculated. Correlations that make electrons heavier are left out."], "structure": {"cell": {"a": 9.286, "b": 5.388, "c": 13.036, "beta": 103.77}, "sites": [["Ti", "8f", 0.1137, 0.0824, 0.0923], ["Ti", "8f", 0.2188, 0.0842, 0.4079], ["Mo", "8f", 0.0561, 0.415, 0.9138], ["Ge", "4e", 0, 0.9039, 0.25], ["Ge", "8f", 0.1613, 0.423, 0.2502], ["C", "4c", 0.25, 0.25, 0], ["C", "8f", 0.0855, 0.2436, 0.5]], "relaxed_in": "r²SCAN", "starting_structure": "a calculated one from the Open Quantum Materials Database"}, "values": {"plasma_frequency_eV": 3.45, "rms_fermi_velocity_1e5_m_per_s": 3.55, "resistivity_times_mean_free_path_1e-16_ohm_m2": 16.0, "lowest_plasma_frequency_eV": 2.19, "highest_plasma_frequency_eV": 4.08, "resistivity_times_mean_free_path_along_best_axis_1e-16_ohm_m2": 11.5, "resistivity_times_mean_free_path_along_worst_axis_1e-16_ohm_m2": 35.2}, "ground_state": {"method": "r²SCAN", "program": "dft", "energy_above_hull_meV_per_atom": 37, "magnetic_order": "none"}, "notes_on_the_results": {"notes": ["The plasma frequency is 4.08 eV at 4° from a, 3.79 along b and 2.19 at 4° from the normal to the ab plane, with a root mean square of 3.45. On their own k-mesh, these sums have 0.48 states per eV and atom at the Fermi level.", "The resistivity times λ is 11.5 × 10⁻¹⁶ Ω m² at 5° from a, 13.9 along b and 35.2 at 5° from the normal to the ab plane, with a harmonic mean of 16.0."]}, "run_times": {"this_property": ["r²SCAN single point with band energies, 13 runs (24 atoms, 144 k-points): from 12 s (bands at 70 k-points) to 5.0 min (bands at 969 k-points) on 16 vCPUs, summing to 19 min.", "BoltzTraP2, band interpolation and Boltzmann transport, 4 runs (24 atoms, 10 bands): from 7 s (70 irreducible k-points) to 18 s (1,357 irreducible k-points) on 4 vCPUs (AMD EPYC), summing to 40 s.", "BoltzTraP2, band interpolation and Boltzmann transport (24 atoms, 10 bands, 3,877 irreducible k-points): 31 s on 32 vCPUs (AMD EPYC).", "Together these used 5.5 vCPU-hours."]}}